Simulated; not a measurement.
{"formula": "In7Te10", "space_group": "R32", "property": "surface energy and band edges", "of": {"face": "(1 0 -1 0)", "termination": "Te, with Te at 0.32 Å, In at 0.87 Å, Te at 1.54 Å, Te at 1.82 Å, InTe at 1.94 Å, Te at 2.04 Å, Te at 2.42 Å, 3 In at 2.64 Å and Te at 3.37 Å beneath it as cut"}, "method": {"name": "r²SCAN+rVV10 on a slab", "program": "dft"}, "notes": ["The cut isn't flat, but goes round some atoms.", "The cut breaks 2.8 In–Te (2.84 Å) bonds per nm², for the two new faces together.", "The slab is bare and stoichiometric. A learned potential (PET-OMat) chose its cut and starting positions, from which r²SCAN+rVV10 relaxed it, with its middle held.", "The values leave out spin–orbit coupling.", "The remaining notes are on the crystal's structure and ground state.", "The gap in r²SCAN+rVV10 is typically 20 to 30% too narrow, by our tests.", "With spin–orbit coupling a gap in r²SCAN+rVV10 is usually too narrow, so it needn't be nearer the real one than the gap without."], "caution": "Some of these results are doubtful; see the notes after them.", "structure": {"cell": {"a": 14.998, "c": 19.016}, "sites": [["In", "6c", 0, 0, 0.073], ["In", "18f", -0.001, 0.5789, 0.2512], ["In", "18f", 0.0833, 0.8884, 0.2699], ["Te", "6c", 0, 0, 0.3362], ["Te", "9d", 0.402, 0, 0], ["Te", "9e", 0.8366, 0, 0.5], ["Te", "18f", 0.0297, 0.5642, 0.398], ["Te", "18f", 0.0444, 0.1933, 0.1299]], "relaxed_in": "r²SCAN+rVV10", "starting_structure": "a measured one from the Crystallography Open Database", "slab": {"atoms": 102, "thickness_A": 13.0, "surface_cell": {"a": 15.0, "b": 19.02, "gamma": 90.0}}}, "values": {"surface_energy_J_per_m2": null, "ionisation_energy_eV": null, "electron_affinity_eV": null}, "ground_state": {"method": "r²SCAN+rVV10", "program": "dft", "energy_above_hull_meV_per_atom": 0, "magnetic_order": "none"}, "notes_on_the_results": {"notes": ["More than 3.5 Å below the face, neighbouring atoms move 0.8 Å against each other as the slab relaxes, so it may no longer be a piece of this crystal. So its figures are unreliable, and none is given as a value.", "The remaining notes are on the crystal's structure and ground state.", "The ground state's band edges weren't searched for again with spin–orbit coupling, so its gap with that may be too wide."], "on_the_method": {"known_error": "None applies, since it gives no value."}}, "run_times": {"this_property": ["The learned potential PET-OMat, first guess at the structure, which DFT may not use (34 atoms): 9 s on 4 vCPUs (AMD EPYC).", "The learned potential PET-OMat, screening and relaxations of candidate slabs, 4 runs: from 1.9 min (at most 128 atoms, 1 face) to 12 min (at most 128 atoms, 13 faces) on 16 vCPUs (AMD EPYC), summing to 27 min.", "r²SCAN+rVV10 single point, 20 runs: from 20 s (34 atoms, 16 k-points) to 11 min (136 atoms, 6 k-points, cell with vacuum) on 16 vCPUs, summing to 65 min.", "r²SCAN+rVV10 single point (34 atoms, 12 k-points): 50 s on 4 vCPUs (AMD EPYC).", "r²SCAN+rVV10 single point (136 atoms, 18 k-points, cell with vacuum): 15 min on 32 vCPUs (Intel Xeon).", "r²SCAN+rVV10 relaxation in a fixed cell, 6 runs (cell with vacuum): from 94 s (68 atoms, 4 k-points, 6 steps) to 18 min (136 atoms, 6 k-points, 11 steps) on 16 vCPUs (AMD EPYC), summing to 33 min.", "r²SCAN+rVV10 relaxation in a fixed cell (170 atoms, 4 k-points, cell with vacuum, 10 steps): 9.2 min on 32 vCPUs (AMD EPYC).", "r²SCAN+rVV10 single point with band energies, 3 runs: from 21 s (34 atoms, 3×3×3 k-mesh, bands at 1 k-point) to 11 min (136 atoms, 6 k-points, bands at 10 k-points, cell with vacuum) on 16 vCPUs (AMD EPYC), summing to 19 min.", "r²SCAN+rVV10 single point with band energies (170 atoms, 4 k-points, bands at 9 k-points, cell with vacuum): 11 min on 32 vCPUs (AMD EPYC).", "r²SCAN+rVV10 single point with band energies (34 atoms, 2×2×2 k-mesh, bands at 1 k-point): 30 s on 4 vCPUs (AMD EPYC).", "HSE06 single point with band energies (34 atoms, 4 k-points, bands at 3 k-points): 74 s on 32 vCPUs (AMD EPYC).", "HSE06 single point (68 atoms, 2 k-points, cell with vacuum): 24 min on 32 vCPUs (AMD EPYC).", "Together these used 71 vCPU-hours.", "These runs were for 5 cuts of its faces together."]}}